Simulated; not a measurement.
{"formula": "ZrRh6Ga5", "space_group": "Cmmm", "property": "orbital make-up of the electronic states", "method": {"name": "r²SCAN, with Löwdin's projections of the states", "program": "our DFT code", "known_error": "In our tests on 61 crystals, our DFT code and VASP agreed within 0.05 eV on a centre and 1 point on a share nine times in ten, but another choice of orbitals often changes a share by 10 to 60% of itself, and typically moves a centre by 0.1 eV, or by 0.3 for an early metal's d and 0.7 for a metal's p."}, "notes": ["Our DFT code projects the states on free atoms' orbitals, made orthogonal by Löwdin's method, and our own script averages over energy, so counts and shares are approximate.", "A shell's centre is the mean energy of the middle 80% of its filled states, over all its element's atoms, and its marks are the means around their 10% and 90% points. Its count includes its share of the bonds, so a formally empty shell has one too.", "Energies are from the Fermi level, and states are counted down to −12 eV, or −17 for Zr 4d, Ga 4s and Ga 4p. A shell may have gaps between its marks, so its centre is a mean and needn't be a level. Weight in a distant band can pull a mark far out, and the centre too.", "Densities of states are of both spins, and are converged to about 5%, except beside narrow peaks and in dips. Those at the Fermi level are averaged over about 0.1 eV, so beside a steep edge they take in its tail.", "The rest of the states lies in shells that aren't named, such as most elements' outer s, or in no orbital, as between the atoms. Most metals' empty p shells aren't projected on, so their neighbours' counts and shares take in part of that weight."], "values": {"filled_shells": {"Zr 4d": {"electrons_per_atom": 2.9, "centre_eV": -3.69, "lower_mark_eV": -6.5, "upper_mark_eV": -1.3}, "Rh 4d": {"electrons_per_atom": 8.4, "centre_eV": -3.12, "lower_mark_eV": -5.3, "upper_mark_eV": -1.5}, "Ga 4s": {"electrons_per_atom": 1.0, "centre_eV": -8.0, "lower_mark_eV": -10.0, "upper_mark_eV": -4.2}, "Ga 4p": {"electrons_per_atom": 2.1, "centre_eV": -4.48, "lower_mark_eV": -8.2, "upper_mark_eV": -1.5}}, "states_at_the_fermi_level_per_eV_per_atom": 0.27, "mean_states_per_eV_per_atom_in_ranges_from_the_fermi_level": {"−1.5 to 0 eV": 0.35, "−0.3 to 0 eV": 0.3, "0 to 0.3 eV": 0.31, "0 to 1.5 eV": 0.47}, "shares_at_the_fermi_level_percent": {"Rh 4d": 59, "Ga 4p": 22, "Zr 4d": 8, "Ga 4s": 5, "the rest": 7}, "states_at_the_fermi_level_per_eV_per_atom_of_its_element": {"Zr 4d": 0.25, "Rh 4d": 0.32, "Ga 4s": 0.031, "Ga 4p": 0.14}}, "structure": {"cell": {"a": 4.194, "b": 12.58, "c": 6.462}, "sites": [["Zr", "2a", 0, 0, 0], ["Rh", "4l", 0, 0.5, 0.2658], ["Rh", "8n", 0, 0.1702, 0.2565], ["Ga", "2d", 0, 0, 0.5], ["Ga", "4i", 0, 0.3323, 0], ["Ga", "4j", 0, 0.3348, 0.5]], "relaxed_in": "r²SCAN", "starting_structure": "a calculated one from the Alexandria database"}, "ground_state": {"method": "r²SCAN", "program": "our DFT code", "energy_above_hull_meV_per_atom": 7, "magnetic_order": "none"}, "notes_on_the_results": {"notes": ["Within 1.5 eV of the Fermi level the density of states, per eV and atom and averaged over about 0.1 eV, is highest (0.79) at +0.75 eV. It stays above half of that from +0.38 to +1.38 eV. Within 1.5 eV of the Fermi level it is lowest (0.21) at −0.65 eV."]}, "run_times": {"this_property": ["Our DFT code, r²SCAN single point with density of states (12 atoms, 486 k-points, 2,890-point k-mesh for the density of states): 49 s on 16 vCPUs (AMD EPYC)."]}}